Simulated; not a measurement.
{"formula": "Na3PS4", "space_group": "P-42_1c", "property": "the optical frequencies, with the atoms that move in each", "method": {"name": "lattice dynamics at Γ, starting from the crystal as relaxed in AM05", "program": "VASP 6.6.1", "run_in": "AM05", "as_run": ["VASP calculated the vibrations at Γ from displacements in AM05, for the relaxed crystal."], "in_general": "The harmonic frequencies at the zone centre of the primitive cell are calculated in the ground state's own method and magnetic order, for a metal or an insulator. They leave out the longitudinal shift, anharmonicity and the rest of the zone, so they can't show that a crystal is stable. Against 15 or more crystals' measurements, r²SCAN's and HSE06's highest frequency was typically 2 or 3% off, more if soft. Our DFT code gives the force constants, or VASP the forces on displaced atoms, from which our own scripts take them. The scripts impose the crystal's symmetry and the acoustic sum rule, and find the modes."}, "notes": ["VASP calculated the vibrations at Γ from displacements in AM05, for the relaxed crystal."], "structure": {"cell": {"a": 6.978, "c": 7.119}, "sites": [["Na", "2a", 0, 0, 0], ["Na", "4d", 0, 0.5, 0.083], ["P", "2b", 0, 0, 0.5], ["S", "8e", 0.1512, 0.1892, 0.3347]], "relaxed_in": "AM05", "starting_structure": "a measured one from the Crystallography Open Database"}, "values": {"lowest_optical_vibration_at_Γ_in_cm⁻¹": 24, "highest_vibration_at_Γ_without_the_longitudinal_shift_in_cm⁻¹": 553}, "notes_on_the_results": {"notes": ["Optical vibrations at Γ in cm⁻¹, each with the element that has the largest share of its kinetic energy: 24 (×2, 65% Na), 68 (90% Na), 70 (×2, 68% Na), 82 (83% Na), 88 (58% S), 88 (×2, 52% S), 109 (×2, 69% S), 117 (×2, 60% S), 119 (65% S), 133 (91% S), 144 (×2, 84% Na), 148 (90% Na), 149 (×2, 85% Na), 160 (63% Na), 161 (83% Na), 166 (83% Na), 186 (×2, 75% Na), 187 (×2, 77% Na), 199 (98% S), 200 (99% S), 215 (98% S), 216 (100% S), 258 (83% S), 261 (88% S), 268 (×2, 82% S), 272 (×2, 86% S), 401 (100% S), 404 (100% S), 521 (63% P), 522 (×2, 63% P), 551 (65% P), 553 (×2, 65% P). In a polar crystal these are the transverse frequencies.", "Each element's frequency in cm⁻¹, if one of its atoms moved in every primitive cell, all in step, with the other atoms held, as a root mean square over sites and directions: Na 137, P 442 and S 258. The root mean square of all the frequencies at Γ, with the three acoustic ones as zero, is 254 cm⁻¹."]}, "run_times": {"this_calculation": ["VASP, AM05 forces in one displaced cell for Γ phonons, 13 runs (16 atoms, 48 k-points): 62 s to 1.8 min each on 16 vCPUs, summing to 18 min."]}}